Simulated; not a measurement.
{"step": "CHC(O)CHCC(C)CC* → CCC(C)CCHC(C)O* + H*", "face": "Ru(10-11)", "about": "Part of a network of reactions for the thermal atomic layer deposition of Ru on itself. The slab was cut from the crystal at rev-vdW-DF2's lattice (a = 2.711, c = 4.276 Å), and is 6.5 Å thick, with its lowest 50% of atoms held. In rev-vdW-DF2 its surface energy is 10% above that of the lowest face that was tried, (0001). In rev-vdW-DF2's tests of this slab with Cl, CO and an adatom, a finer k-mesh than the energies' moved an energy of adsorption by up to 0.02 eV (1.0%), a wider cell (where the site was the same) by 0.008 eV (0.4%), and more held layers by 0.09 eV (4.8%), where the percentages are of those energies' mean size.", "method": "Plane-wave PAW DFT in our DFT code. rev-vdW-DF2 made the structures and vibrations, from starts that learned potentials proposed, and r²SCAN+rVV10, optB88-vdW and RPBE are single points on those structures. optB88-vdW is close kin to rev-vdW-DF2, so their agreement shows little, and RPBE has no dispersion, so it binds large fragments too weakly. A star marks what is adsorbed. Each fragment is alone in its cell on a clean face, where a film that grows is crowded and rough. Energies are electronic, with no zero-point energy unless they say so. The slab is Ru56, with its lowest 28 atoms held, in a cell of 0.93 nm² by 22.5 Å, with a dipole correction. Its k-mesh is 2×2 shifted for structures and 3×3 for energies, which are extrapolated from a Gaussian smearing of 0.2 eV. Each energy had a search for lower electronic states. rev-vdW-DF2's also tested for a magnet, and the other methods have spin only where it found one. Wavenumbers are with the slab held still, so by the reduced mass the stretch of a bond to one of its atoms is too low, by up to about half where that atom is much the lighter. Reactants and products are each at their lowest found, and apart, from runs that aren't among those timed here. Atoms count as bonded within 1.22 times the sum of their covalent radii plus 0.1 Å, and hollows of different stacking aren't told apart.", "search": "The learned potential PET-MAD began 18 scans and 40 guesses with the bonds half made, and refined the lowest, which it also tried at 24 other places. Another learned potential climbed from 32 copies of the lowest tops. DFT tried 2 of the lowest paths, and a lower one may exist. Moves between sites and conformers are taken to be faster than the step. One calculator jumped between all these structures, which is the likely cause of any warning on its trajectory's energy.", "known_errors": ["Against 15 barriers of small molecules on Ru, Rh, Ir and NiAl, derived from measurements (three are those of functionals that match molecular beams, one of them RPBE), the mean absolute error was 0.41 eV (46% of the mean size) in rev-vdW-DF2, 0.50 (55%) in r²SCAN+rVV10, 0.35 (39%) in optB88-vdW and 0.16 (18%) in RPBE. On average rev-vdW-DF2 put the 7 from the gas 0.56 eV (77%) too low, the 5 splittings on the surface 0.29 eV (31%) too low and the 3 recombinations 0.28 eV (22%) too high. In rev-vdW-DF2, 29 differences between them of over 0.2 eV (0.87 on average) were 58% off, and 86% had the right sign. So rev-vdW-DF2 missed our pass mark (0.2 eV and 25%, with differences under 50% off and 85% right in sign). RPBE met it. Trends between faces are barely tested. No measured case had a halogen, a precursor or a large ligand, or was on Mo or a silicide.", "A random 162 steps were searched again on PET-MAD alone, about three times as hard and from another seed. In rev-vdW-DF2 its top was over 0.1 eV lower (about 14% of a typical barrier) in 24, and that much higher in 11. Only 10 of the lower ones were converged saddles that lead to the products, and those were at most 0.5 eV lower.", "As a test of the program alone, VASP made r²SCAN+rVV10 single points on the same structures for 1099 steps of smaller fragments without spin. Its barriers differed from our DFT code's by a mean 0.004 eV (0.6% of their mean size), and by at most 0.03."], "outcome": "The top is a saddle that was converged on DFT's forces, with a negative curvature along its mode. DFT relaxations from its two sides gave the structures before and after it. Those could stop at 0.05 eV/Å, so either may be a shelf and no true minimum.", "top_above_the_reactants_eV": {"rev-vdW-DF2": 0.63, "r²SCAN+rVV10": 0.71, "optB88-vdW": 0.7, "RPBE": 0.36, "range": "0.35 eV, 58% of their mean size (0.08 eV without RPBE)"}, "reaction_energy_eV": {"rev-vdW-DF2": -0.19, "r²SCAN+rVV10": -0.18, "optB88-vdW": -0.12, "RPBE": -0.47, "range": "0.35 eV, 146% of their mean size (0.07 eV without RPBE)", "signs": "agree"}, "rates": {"about": "By transition-state theory, at kT/h over the highest in free energy of the top and the two sides, with no tunnelling, diffusion or count of equivalent paths. Where two fragments meet, a constant is per site, and is to be multiplied by both coverages. The adsorbate's atoms vibrate harmonically on a rigid slab, with imaginary modes and those under 50 cm⁻¹ raised to that, which understates the entropy of what is loosely bound.", "°C": [200, 300, 400], "forward": {"rev-vdW-DF2_zero_point_change_to_the_top_eV": -0.17, "rev-vdW-DF2_prefactor_over_the_top_at_300_°C_per_s": "7.3e+13", "log10_rate_constant_per_s": {"rev-vdW-DF2": [8.8, 9.8, 10.5], "r²SCAN+rVV10": [7.9, 9.1, 9.9], "optB88-vdW": [8.1, 9.2, 10.0], "RPBE": [11.7, 12.2, 12.5], "range": [3.8, 3.1, 2.6], "range_without_RPBE": [0.9, 0.7, 0.6]}}, "backward": {"rev-vdW-DF2_zero_point_change_to_the_top_eV": -0.03, "rev-vdW-DF2_prefactor_over_the_top_at_300_°C_per_s": "1.1e+13", "log10_rate_constant_per_s": {"rev-vdW-DF2": [4.5, 6.1, 7.2], "r²SCAN+rVV10": [3.8, 5.5, 6.7], "optB88-vdW": [4.6, 6.1, 7.2], "RPBE": [4.5, 6.0, 7.1], "range": [0.8, 0.6, 0.5], "range_without_RPBE": [0.8, 0.6, 0.5]}}}, "in_rev-vdW-DF2": {"apart": {"CHC(O)CHCC(C)CC*": "C to 4 Ru (×2); C to 2 Ru (×3); C to 1 Ru (×3); O to 2 Ru", "CCC(C)CCHC(C)O*": "C to 3 Ru (×2); C to 2 Ru (×2); C to 1 Ru (×2); C to 4 Ru", "H*": "H to 3 Ru"}, "along_the_path": {"before": {"eV_against_the_top_on_the_structures_mesh": 0.0, "parting_C9–H10_Å": 1.26, "bonded": "C to 4 Ru (×2); C to 2 Ru (×2); C to 1 Ru (×2); C to 3 Ru; H to 1 Ru"}, "top": {"eV_against_the_top_on_the_structures_mesh": 0.0, "parting_C9–H10_Å": 1.39, "bonded": "C to 4 Ru (×2); C to 2 Ru (×2); C to 1 Ru (×2); C to 3 Ru; H to 1 Ru"}, "after": {"eV_against_the_top_on_the_structures_mesh": -0.71, "parting_C9–H10_Å": 2.86, "bonded": "C to 4 Ru (×2); C to 2 Ru (×2); C to 1 Ru (×2); C to 3 Ru; H to 2 Ru"}}, "at_the_top": {"bonds_to_the_slab_Å": {"C1–Ru(s)": [2.02, 2.03, 2.44, 2.53], "C2–Ru(s)": [2.06, 2.26], "C3–Ru(s)": [2.12], "C4–Ru(s)": [1.96, 2.08, 2.38], "C5–Ru(s)": [2.11, 2.28], "C6–Ru(s)": [2.29], "C9–Ru(s)": [2.1, 2.11, 2.29, 2.31], "H10–Ru(s)": [1.72]}, "own_bonds_Å": {"C1–C2": 1.37, "C2–C3": 1.46, "C3–C4": 1.46, "C3–C5": 1.48, "C5–C6": 1.43, "C6–C8": 1.49, "C8–C9": 1.51, "C9–H10": 1.39, "C8–O11": 1.22}, "bader_charge_e": -2.04, "bader_charges_e": {"C1": -0.39, "C2": -0.27, "C3": -0.02, "C4": -0.45, "C5": -0.23, "C6": -0.13, "C8": 1.0, "C9": -0.55, "O11": -1.09}, "work_function_eV": {"clean": 5.2, "with_it": 5.66}, "d_band_centre_of_the_bonded_atoms_when_clean_eV": -1.38, "largest_move_of_a_slab_atom_Å": 0.16, "wavenumbers_cm-1": "381i 80 157 182 240 247 292 301 351 361 369 406 437 460 483 512 564 622 643 669 692 849 885 916 1036 1071 1112 1188 1303 1400 1632 1730 3048", "structure_Å": "C1 0.00 0.00 1.06; C2 -0.01 -1.27 1.55; C3 0.90 -2.39 1.71; C4 0.26 -3.52 1.04; C5 2.36 -2.19 1.63; C6 3.06 -1.10 2.24; H7 2.59 -0.45 2.98; C8 4.54 -1.30 2.32; C9 4.94 -1.93 1.01; H10 6.14 -2.53 1.38; O11 5.29 -0.92 3.21; Ru(s) 1.24 0.99 -0.21; Ru(s) 1.20 -1.78 -0.29; Ru(s) -1.42 1.03 0.05; Ru(s) -1.42 -1.76 0.12; Ru(s) 1.25 -4.57 -0.27; Ru(s) -1.33 -4.51 0.13; Ru(s) 3.48 -3.15 0.12; Ru(s) 3.51 -0.39 0.11; Ru(s) 6.13 -0.43 -0.27; Ru(s) 6.14 -3.12 -0.23"}}, "run_times": ["a search for a fragment's poses with the learned potential PET-MAD (67 atoms): 443 s on 16 vCPUs (AMD EPYC).", "a search for a step's saddles with the learned potential PET-MAD (67 atoms): 465 s on 16 vCPUs (Intel Xeon).", "rev-vdW-DF2 search for a saddle and its ends in our DFT code, with the learned potential PET-MAD choosing the steps (67 atoms): 511 s on 16 vCPUs (AMD EPYC).", "rev-vdW-DF2 relaxation of a slab in our DFT code (56 atoms): 27 s on 16 vCPUs (AMD EPYC).", "rev-vdW-DF2 single point on a slab in our DFT code, with a search for lower electronic states, 3 runs (56 to 67 atoms): 19 to 257 s each on 16 vCPUs (AMD EPYC).", "r²SCAN+rVV10 single point on a slab in our DFT code, with a search for lower electronic states, 2 runs (56 to 67 atoms): 134 to 193 s each on 16 vCPUs (AMD EPYC, Intel Xeon).", "optB88-vdW single point on a slab in our DFT code, with a search for lower electronic states, 2 runs (56 to 67 atoms): 45 to 58 s each on 16 vCPUs (AMD EPYC).", "RPBE single point on a slab in our DFT code, with a search for lower electronic states, 2 runs (56 to 67 atoms): 31 to 65 s each on 16 vCPUs (AMD EPYC, Intel Xeon).", "searches for saddles and their ends with a learned potential, and not DFT (67 atoms): 28 s on one shared H100.", "rev-vdW-DF2 force constants of an adsorbate by finite differences in our DFT code, 2 runs (67 atoms): 316 to 709 s each on 16 vCPUs (AMD EPYC, Intel Xeon)."]}